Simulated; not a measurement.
{"formula": "K2Sc2Sb2O", "space_group": "I4/mmm", "property": "Bader charges", "method": {"name": "r²SCAN+rVV10, with Bader's analysis of the density", "program": "our DFT code", "known_error": "In our tests on over 100 crystals, our DFT code's and VASP's mean charges of an element differed by 0.01 e in the median, and by about 0.3 e at most, in perchlorates, where our DFT code's match a calculation with all the electrons."}, "notes": ["A Bader charge is not an oxidation state: in a salt it's usually smaller, and in an alloy it also counts how the atoms share the space.", "Our own script averages the atoms' charges, and gives any maximum of the density on a bond between two like atoms of a non-metal or metalloid to those atoms.", "Electrons between the atoms, as in an electride, count as an atom's unless the density has a maximum there.", "The values leave out spin–orbit coupling.", "The remaining notes are on the crystal's structure and ground state.", "The ground state's two gaps alone don't show whether spin–orbit coupling has inverted the bands."], "caution": "The crystal's structure or ground state is in some doubt; see the notes after the results.", "values": {"mean_charges_e": {"K": 0.74, "Sc": 1.7, "Sb": -1.71, "O": -1.46}, "mean_basin_volumes_Å3": {"K": 22.5, "Sc": 11.3, "Sb": 48.2, "O": 15.7}}, "structure": {"cell": {"a": 4.48, "c": 17.907}, "sites": [["K", "4e", 0, 0, 0.1802], ["Sc", "4c", 0, 0.5, 0], ["Sb", "4e", 0, 0, 0.389], ["O", "2a", 0, 0, 0]], "relaxed_in": "r²SCAN+rVV10", "starting_structure": "a calculated one from the Alexandria database"}, "ground_state": {"method": "r²SCAN+rVV10", "program": "our DFT code", "energy_above_hull_meV_per_atom": 13, "magnetic_order": "none"}, "notes_on_the_results": {"notes": ["The remaining notes are on the crystal's structure and ground state.", "The ground state's bands, in r²SCAN+rVV10, touch or overlap only slightly, and that functional can close a real gap."]}, "run_times": {"this_property": ["Our DFT code, r²SCAN+rVV10 single point with Bader charges (7 atoms, 512 k-points): 14 s on 4 vCPUs (Intel Xeon)."]}}